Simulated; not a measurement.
{"formula": "Na2Pa2O5Cl2", "space_group": "I4/mmm", "property": "spin–orbit splittings at the band edges", "method": {"name": "r²SCAN with spin–orbit coupling", "program": "dft", "known_error": "In our tests on 11 semiconductors with no atom heavier than tellurium, r²SCAN's split-off energies were typically 5% under the measured ones (in Carrier and Wei, arXiv:cond-mat/0403409), while its gaps are usually too narrow, and its spin splittings have had only one test against measurement (Sakano et al., arXiv:1205.3005)."}, "notes": ["The bands, and so the gap, were made self-consistent with spin–orbit coupling, with no atom moved.", "The crystal has an inversion, which with time reversal keeps every level twofold, so no band's spins are split.", "Coordinates of k are in the reciprocal axes of the conventional cell.", "The remaining notes are on the crystal's structure and ground state.", "Few compounds of Pa have been made, so a missing competing phase is likelier than usual.", "Where empty 5f levels set the gap, that in r²SCAN can be far narrower than a hybrid functional's, and we haven't tested it against measurement.", "With spin–orbit coupling a gap in r²SCAN is usually too narrow, so it needn't be nearer the real one than the gap without."], "structure": {"cell": {"a": 4.217, "c": 24.296}, "sites": [["Na", "4e", 0, 0, 0.3228], ["Pa", "4e", 0, 0, 0.0872], ["O", "2a", 0, 0, 0], ["O", "8g", 0, 0.5, 0.1019], ["Cl", "4e", 0, 0, 0.2037]], "relaxed_in": "r²SCAN", "starting_structure": "a calculated one from the Alexandria database"}, "values": {"r²SCAN_gap_without_the_coupling_eV": 3.11, "r²SCAN_gap_with_the_coupling_eV": 2.49, "valence_top_at": "Γ", "conduction_bottom_at": "zone-boundary point k = (0.5, 0.5, 0)", "valence_spin_splitting_meV": 0, "valence_spin_splitting_coefficient_α_eV_Å": 0, "conduction_spin_splitting_meV": 0, "conduction_spin_splitting_coefficient_α_eV_Å": 0}, "ground_state": {"method": "r²SCAN", "program": "dft", "energy_above_hull_meV_per_atom": 115, "magnetic_order": "none"}, "notes_on_the_results": {"notes": ["Without the coupling, neither edge is a threefold level that lies clear of the other bands, so no split-off energy is given."]}, "run_times": {"this_property": ["r²SCAN+SOC single point with band energies (11 atoms, 49 k-points, with a search for the band edges over many further k-points): 15 s on 16 vCPUs (Intel Xeon)."]}}